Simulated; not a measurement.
{"formula": "LiSr2BiS4", "space_group": "Imma", "property": "effective masses", "method": {"name": "r²SCAN without spin–orbit coupling or phonons, as the bare bands' conductivity masses, averaged over each edge's carriers at 300 K", "program": "The DFT code and BoltzTraP2 26.3.1", "known_error": "Without spin–orbit coupling, masses in compounds of Tl, Pb, Bi, Po or At can be far off, and in our tests on two lead chalcogenides were about four times the measured ones or more."}, "notes": ["A carrier's mass is the harmonic mean over directions.", "The distance to the next band is the least at one k-point, among the states within 0.1 eV of the edge.", "Spin–orbit coupling on its heavy atoms can change the masses markedly.", "Coordinates of k are in the reciprocal axes of the conventional cell.", "The remaining notes are on the crystal's structure and ground state.", "Without spin–orbit coupling, the gap in r²SCAN of a compound of Pb, Bi or Po can be far wider than the real one, as it is in PbTe and Bi₂Te₃.", "With spin–orbit coupling a gap in r²SCAN is usually too narrow, so it needn't be nearer the real one than the gap without."], "caution": "Some of these results are doubtful; see the notes after them.", "values": {"electron_mass_mₑ": 0.41, "electron_masses_by_direction_mₑ": {"along a": 0.2, "along b": 0.57, "along c": 1.8}, "electron_density_of_states_mass_mₑ": 0.87, "effective_density_of_conduction_states_at_300_K_per_cm3": 2e+19, "conduction_bottom_at": "zone-boundary point k = (0, 0.5, 0.5)", "distance_to_the_next_conduction_band_eV": 0.72, "hole_mass_mₑ": 1.3, "hole_masses_by_direction_mₑ": {"along a": 0.64, "along c": 2.1, "along b": 3.1}, "hole_density_of_states_mass_mₑ": 2.6, "effective_density_of_valence_states_at_300_K_per_cm3": 1.1e+20, "valence_top_at": "near k = (0, 0.19, 0)", "distance_to_the_next_valence_band_eV": 0.03}, "structure": {"cell": {"a": 8.196, "b": 8.358, "c": 11.539}, "sites": [["Li", "4a", 0, 0, 0], ["Sr", "4b", 0, 0, 0.5], ["Sr", "4c", 0.25, 0.25, 0.25], ["Bi", "4d", 0.25, 0.25, 0.75], ["S", "8h", 0, 0.0106, 0.758], ["S", "8i", 0.2425, 0.25, 0.9943]], "relaxed_in": "r²SCAN", "starting_structure": "a calculated one from the Alexandria database"}, "ground_state": {"method": "r²SCAN", "program": "dft", "energy_above_hull_meV_per_atom": 54, "magnetic_order": "none"}, "notes_on_the_results": {"notes": ["HSE06 puts the valence top at zone-boundary point k = (0.5, 0, 0.5), so the holes' masses may differ from these."]}, "run_times": {"this_property": ["r²SCAN single point with band energies, 2 runs (16 atoms, 3×3×3 k-mesh): 10 s (bands at 1 k-point) and 37 s (bands at 27 k-points) on 4 vCPUs (Intel Xeon).", "r²SCAN single point with band energies, 5 runs (16 atoms, 3×3×3 k-mesh): from 19 s (bands at 253 k-points) to 69 s (bands at 320 k-points) on 16 vCPUs (Intel Xeon), summing to 2.7 min.", "BoltzTraP2, band interpolation and Boltzmann transport (16 atoms, 6 bands, 689 irreducible k-points): 11 s on 4 vCPUs (AMD EPYC).", "Together these used 47 vCPU-minutes."]}}